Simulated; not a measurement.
{"formula": "ScWFe4", "space_group": "F-43m", "property": "orbital make-up of the electronic states", "method": {"name": "r²SCAN, with Löwdin's projections of the states", "program": "our DFT code", "known_error": "In our tests on 61 crystals, our DFT code and VASP agreed within 0.05 eV on a centre and 1 point on a share nine times in ten, but another choice of orbitals often changes a share by 10 to 60% of itself, and typically moves a centre by 0.1 eV, or by 0.3 for an early metal's d and 0.7 for a metal's p."}, "notes": ["Our DFT code projects the states on free atoms' orbitals, made orthogonal by Löwdin's method, and our own script averages over energy, so counts and shares are approximate.", "A shell's centre is the mean energy of the middle 80% of its filled states, over all its element's atoms, and its marks are the means around their 10% and 90% points. Its count includes its share of the bonds, so a formally empty shell has one too.", "Energies are from the Fermi level, and states are counted down to −12 eV, or −17 for Sc 3d and W 5d. A shell may have gaps between its marks, so its centre is a mean and needn't be a level. Weight in a distant band can pull a mark far out, and the centre too.", "Densities of states are of both spins, and are converged to about 5%, except beside narrow peaks and in dips. Those at the Fermi level are averaged over about 0.1 eV, so beside a steep edge they take in its tail.", "The rest of the states lies in shells that aren't named, such as most elements' outer s, or in no orbital, as between the atoms. Most metals' empty p shells aren't projected on, so their neighbours' counts and shares take in part of that weight.", "The d shell of Sc is wide enough to take in part of the neighbours' states, so its weight in the filled states and at the Fermi level can be too high.", "These states are calculated without spin–orbit coupling, which would split W 5d.", "The remaining notes are on the crystal's structure and ground state.", "r²SCAN puts the magnetic metals Cr, Fe and Co too low in energy beside many of their compounds, so one that has been made can seem unstable, most of all where that element is among its competing phases.", "The magnetic orders were compared without spin–orbit coupling, which is strong on W, and can change which is lowest.", "r²SCAN can give a metal moments that are too large, or that the real one lacks, and can choose the wrong order."], "structure": {"cell": {"a": 6.873}, "sites": [["Sc", "4a", 0, 0, 0], ["W", "4c", 0.25, 0.25, 0.25], ["Fe", "16e", 0.6248, 0.6248, 0.6248]], "relaxed_in": "r²SCAN", "starting_structure": "a calculated one from the Alexandria database"}, "values": {"filled_shells": {"Sc 3d": {"electrons_per_atom": 2.0, "centre_eV": -2.31, "lower_mark_eV": -4.8, "upper_mark_eV": -0.6}, "W 5d": {"electrons_per_atom": 5.0, "centre_eV": -2.61, "lower_mark_eV": -4.5, "upper_mark_eV": -0.7}, "Fe 3d": {"electrons_per_atom": 6.8, "centre_eV": -2.66, "lower_mark_eV": -4.5, "upper_mark_eV": -1.0}}, "states_at_the_fermi_level_per_eV_per_atom": 0.76, "mean_states_per_eV_per_atom_in_ranges_from_the_fermi_level": {"−1.5 to 0 eV": 1.06, "−0.3 to 0 eV": 0.68, "0 to 0.3 eV": 1.05, "0 to 1.5 eV": 1.05}, "shares_at_the_fermi_level_percent": {"Fe 3d": 48, "W 5d": 33, "Sc 3d": 10, "the rest": 9}, "states_at_the_fermi_level_per_eV_per_atom_of_its_element": {"Sc 3d": 0.46, "W 5d": 1.52, "Fe 3d": 0.54}}, "ground_state": {"method": "r²SCAN", "program": "our DFT code", "energy_above_hull_meV_per_atom": 155, "magnetic_order": "ferrimagnetic"}, "notes_on_the_results": {"notes": ["Within 1.5 eV of the Fermi level the density of states, per eV and atom and averaged over about 0.1 eV, is highest (2.07) at −1.45 eV. It stays above half of that from −1.93 to −0.88 eV, which reaches beyond those 1.5 eV. Within 1.5 eV of the Fermi level it is lowest (0.33) at −0.60 eV."]}, "run_times": {"this_property": ["Our DFT code, r²SCAN single point with density of states (6 atoms, 9×9×9 k-mesh, 17×17×17 k-mesh for the density of states, spin-polarised): 1.7 min on 4 vCPUs (Intel Xeon)."]}}